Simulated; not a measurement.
{"formula": "Na2Ba2BiSb", "space_group": "P-6m2", "property": "refractive index and optical absorption", "method": {"name": "r²SCAN with spin–orbit coupling, by independent particles, with the shift that would give HSE06's gap without the coupling, and without excitons, local fields or phonons", "program": "dft", "known_error": "In our tests it missed 15 measured gaps of compounds of Tl, Pb or Bi by 0.4 eV on average, mostly too low, and eight refractive indices were 4% too high."}, "notes": ["Each transition is smeared by 0.1 eV, which limits how well an onset is placed.", "The remaining notes are on the crystal's structure and ground state.", "The ground state's two gaps alone don't show whether spin–orbit coupling has inverted the bands.", "Without spin–orbit coupling, the gap in r²SCAN+rVV10 of a compound of Pb, Bi or Po can be far wider than the real one, as it is in PbTe and Bi₂Te₃.", "With spin–orbit coupling a gap in r²SCAN+rVV10 is usually too narrow, unless the bands are inverted, so it needn't be nearer the real one than the gap without."], "caution": "Some of these results are doubtful; see the notes after them.", "structure": {"cell": {"a": 5.296, "c": 8.701}, "sites": [["Na", "1a", 0, 0, 0], ["Na", "1d", "1/3", "2/3", 0.5], ["Ba", "2i", "2/3", "1/3", 0.2473], ["Bi", "1b", 0, 0, 0.5], ["Sb", "1c", "1/3", "2/3", 0]], "relaxed_in": "r²SCAN+rVV10", "starting_structure": "a calculated one from the Open Quantum Materials Database"}, "values": {"refractive_index_at_long_wavelengths": 3.12, "electronic_permittivity": 9.71, "refractive_index_at_589_nm": 3.54, "refractive_index_at_589_nm_by_polarisation": {"across c": 3.51, "along c": 3.64}, "birefringence_at_long_wavelengths": 0.058, "birefringence_at_589_nm": 0.131, "abbe_number": null, "onset_of_direct_absorption_at_1_per_μm_eV": 1.0, "onset_above_band_gap_eV": 0.61, "onset_of_direct_absorption_at_10_per_μm_eV": 1.52, "direct_absorption_at_589_nm_per_μm": 24, "efficiency_of_an_ideal_solar_cell_0.5_μm_thick_by_direct_absorption_percent": 6.3}, "ground_state": {"method": "r²SCAN+rVV10", "program": "dft", "energy_above_hull_meV_per_atom": 41, "magnetic_order": "none"}, "notes_on_the_results": {"notes": ["Every transition is moved up by 0.20 eV, which without the coupling would make the least direct gap 1.09 eV, as in HSE06. The coupling narrows r²SCAN's least direct gap by 0.28 eV, to 0.61 eV, which the shift makes 0.81 eV. It narrows r²SCAN's band gap by 0.28 eV, and the same change turns the 0.67 eV in HSE06 into 0.39 eV.", "Some polarisation reaches 1 per μm at 0.86 eV, and at 1.28 eV all of them do, a spread of 0.42 eV. By axis, it is first reached at 1.28 eV across c and 0.86 eV along c.", "Up to 8 eV, the mean ε₂, smoothed by 0.1 eV, has peaks of 11 at 2.6 eV and 9.9 at 4.3 eV.", "Light of 589 nm lies above the direct gap, so the index there is the real part of a complex one, which we haven't tested and which can change fast with the wavelength. The mean index doesn't rise from 656 nm to 486, where it is 3.62 and 3.40, so it has no Abbe number.", "Sunlight (AM1.5G) offers 67.0 mA/cm² above the band gap of 0.39 eV, of which a film 500 nm thick on a mirror, with no reflection at its front, absorbs 48.1 by direct transitions. With only the radiative loss of a perfect absorber with that gap, a film's efficiency would be 6.3%. With so indirect a gap a real film also absorbs with a phonon's help, as silicon does, and could be far more efficient.", "Without the coupling, by the same functional and shift, absorption would reach 1 per μm at 1.23 eV, which is 0.56 eV above its band gap of 0.67 eV; the spread between polarisations would be 0.49 eV; at 589 nm the absorption would be 21 per μm and the index 3.68; a film's efficiency would be 13.9%.", "The coupling could be strong enough here to have inverted the bands, which this crystal's symmetry wouldn't show. If it has, this isn't an ordinary insulator's spectrum."]}, "run_times": {"this_property": ["r²SCAN single point, 2 runs (6 atoms): 7 s (75 k-points) and 11 s (245 k-points) on 4 vCPUs (Intel Xeon).", "r²SCAN single point with band energies, 2 runs (6 atoms, 144 k-points): 13 s (bands at 8 k-points) and 23 s (bands at 65 k-points) on 4 vCPUs (Intel Xeon).", "HSE06 single point with band energies (6 atoms, 75 k-points, bands at 1 k-point): 22 s on 16 vCPUs (Intel Xeon).", "r²SCAN+SOC single point with band energies (6 atoms, 75 k-points, with a search for the band edges over many further k-points): 10 s on 16 vCPUs (Intel Xeon).", "r²SCAN+SOC ground state and band symmetries (6 atoms, 144 k-points): 34 s on 16 vCPUs (Intel Xeon).", "r²SCAN+SOC single point with independent-particle optics (6 atoms, 320 k-points, 20,480-point k-mesh for the optics, 162 bands): 16 min on 16 vCPUs (Intel Xeon).", "r²SCAN single point with independent-particle optics (6 atoms, 320 k-points, 20,480-point k-mesh for the optics, 81 bands): 2.8 min on 16 vCPUs (Intel Xeon).", "r²SCAN single point with independent-particle optics (6 atoms, 196 k-points, 81 bands, k·p interpolation between the k-points): 57 s on 4 vCPUs (Intel Xeon).", "Together these used 5.5 vCPU-hours."]}}